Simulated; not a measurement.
{"formula": "K2NaBAs2", "space_group": "C2/m", "property": "refractive index and optical absorption", "method": {"name": "r²SCAN+rVV10 by independent particles, moved to HSE06's gap, without excitons, local fields, phonons or spin–orbit coupling", "program": "dft", "known_error": "In our tests on 54 crystals with direct gaps over 1.2 eV, it missed the refractive index measured below the gap by 3% on average, while Abbe numbers were about a quarter too high, and absorption near the edge was often only half the measured."}, "notes": ["Local fields, which are strong in a molecule or a molecular ion, would lower the index most along its bonds, and can halve the birefringence.", "The onsets share the error of HSE06's gap. In our tests on 150 semiconductors to which it gave 1 to 4 eV, HSE06 missed the measured gap by 0.3 eV on average, and was up to about 1 eV too narrow in ionic ones.", "The remaining notes are on the crystal's structure and ground state.", "The gap in r²SCAN+rVV10 is typically 20 to 30% too narrow, by our tests."], "structure": {"cell": {"a": 12.742, "b": 5.062, "c": 12.293, "beta": 120.3}, "sites": [["K", "4i", 0.3263, 0, 0.4107], ["K", "4i", 0.4831, 0, 0.8248], ["Na", "4i", 0.2004, 0, 0.8669], ["B", "2a", 0, 0, 0], ["B", "2c", 0, 0, 0.5], ["As", "4i", 0.035, 0, 0.3694], ["As", "4i", 0.1695, 0, 0.0938]], "relaxed_in": "r²SCAN+rVV10", "starting_structure": "a calculated one from the Open Quantum Materials Database"}, "values": {"refractive_index_at_long_wavelengths": 2.27, "electronic_permittivity": 5.17, "refractive_index_at_589_nm": 2.61, "refractive_index_at_589_nm_by_polarisation": {"along b": 2.13, "perpendicular to the ab plane": 2.69, "along a": 2.94}, "birefringence_at_long_wavelengths": 0.485, "birefringence_at_589_nm": 0.804, "abbe_number": null, "onset_of_direct_absorption_at_1_per_μm_eV": 2.61, "onset_above_band_gap_eV": 0.48, "onset_of_direct_absorption_at_10_per_μm_eV": 2.78, "direct_absorption_at_589_nm_per_μm": 0, "efficiency_of_an_ideal_solar_cell_0.5_μm_thick_by_direct_absorption_percent": 10.7}, "ground_state": {"method": "r²SCAN+rVV10", "program": "dft", "energy_above_hull_meV_per_atom": 29, "magnetic_order": "none"}, "notes_on_the_results": {"notes": ["Every transition is moved up by 0.27 eV, which makes the least direct gap 2.24 eV, as in HSE06. The band gap in HSE06 is 2.13 eV, and without phonons nothing is absorbed between the two.", "The transition across r²SCAN+rVV10's least direct gap, at Γ, is forbidden or nearly so: its Kane energy 2|p|²/m is under 0.01 eV. The first transition at that point whose mean Kane energy is 1 eV or more lies 0.98 eV higher.", "Direct absorption that is under 1 per μm, but can still matter in a thick piece, begins at the least direct gap of 2.24 eV.", "Some polarisation reaches 1 per μm at 2.38 eV, and at 2.63 eV all of them do, a spread of 0.25 eV. The first polarisation lies along b and the last along b, 0° apart. In between, the strongest absorption falls back to 1.3 per μm, at 2.60 eV.", "Up to 9 eV, the mean ε₂, smoothed by 0.1 eV, has peaks of 10 at 3.4 eV and 4.9 at 6.0 eV.", "The mean index rises by 0.4816 from 656 to 486 nm, for an Abbe number of 3.3, which doesn't count, since the crystal absorbs at or near those wavelengths.", "Sunlight (AM1.5G) offers 11.9 mA/cm² above the band gap of 2.13 eV, of which a film 500 nm thick on a mirror, with no reflection at its front, absorbs 6.4 by direct transitions. With only the radiative loss of a perfect absorber with that gap, a film's efficiency would be 10.7%."]}, "run_times": {"this_property": ["HSE06 single point with band energies (12 atoms, 30 k-points, bands at 5 k-points): 12 s on 16 vCPUs (AMD EPYC).", "r²SCAN+rVV10 single point with independent-particle optics (12 atoms, 72 k-points, 36-point k-mesh for the optics, 121 bands, k·p interpolation between the k-points): 2.2 min on 4 vCPUs (Intel Xeon).", "r²SCAN+rVV10 single point with independent-particle optics (12 atoms, 72 k-points, 1 k-point for the optics, 23 empty bands): 51 s on 4 vCPUs (Intel Xeon).", "Together these used 15 vCPU-minutes."]}}